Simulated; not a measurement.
{"material": "Ir(111) on PtSi(011) (MnP structure)", "family": "metal films on ceramics with which they would react", "design": {"metal": "Ir(111)", "substrate": "PtSi(011)"}, "interface": "Ir(111) on PtSi(011) (MnP structure)", "metal_structure": "fcc", "model": "A clean film on a clean face, at 0 K. It is strained to a common cell with at least six of its atoms to a layer, and never to a smaller one or a multiple of that, even where the two lattices match, so it usually meets the face at many different sites. The work of adhesion is the work to part them, or twice the metal's surface energy if that is less. The contact angle follows from it by the Young–Dupré equation.", "method": "r²SCAN+rVV10 with PAW at 450 eV, in the DFT code. The learned potential PET-MAD searched for the face's reconstruction and the film's placing, and DFT relaxed the lowest that it found, with the ceramic's lower half held and the film's outer layers rigid. There is no dipole correction. Each material's crystal and surface energy, and an insulator's band edges, were calculated once beforehand, and aren't among this design's timed runs.", "check_against_measurements": {"summary": "This method failed its check. On 45 pairs that would react, changes in the work of adhesion were 1.3 J/m² from those of liquid drops, mostly read at second hand, where 0.45 was allowed and predicting none gives 0.94. Under half of the large changes had the right sign. The drops' works were divided by 0.78, for temperature. A real drop lies on the products of its reaction, while this film lies on the unreacted crystal. The angle was not scored, and the height and any barrier are unchecked.", "properties": {}}, "work_of_adhesion_J_per_m2": 3.59, "work_to_part_J_per_m2": 3.59, "work_to_part_before_sides_relax_J_per_m2": 3.86, "work_to_part_by_PET_MAD_J_per_m2": 2.88, "given_back_as_sides_relax_J_per_m2": {"film": 0.11, "ceramic": 0.15}, "contact_angle_degrees": 76, "metal_surface_energy_J_per_m2": 2.91, "ceramic_surface_energy_mean_of_both_faces_J_per_m2": 1.5, "first_layer_above_highest_ceramic_atom_angstrom": 1.8, "first_layer_to_nearest_ceramic_atom": {"Ir–Si": {"least_angstrom": 2.23, "mean_angstrom": 2.63, "film_atoms": 12, "film_atoms_near_the_least": 9, "near_means_within_angstrom": 0.35}, "Ir–Pt": {"least_angstrom": 2.85, "mean_angstrom": 3.08, "film_atoms": 12, "film_atoms_near_the_least": 10, "near_means_within_angstrom": 0.35}}, "in_the_top_angstrom_of_a_cell_of_the_bare_face": "2 Si and 2 Pt", "area_angstrom2": 77.8, "film_principal_strains": [0.0331, -0.0148], "angle_as_laid_between_film_shortest_in_plane_bond_and_face_shortest_repeat_degrees": 0.0, "k_mesh": [5, 2, 1], "crystals": ["PtSi is indexed in Pnma, with a = 5.602 Å, b = 3.598 Å, c = 5.934 Å, as DFT relaxed it. It started from the Crystallography Open Database's entry 2106969, which PET-MAD relaxed first."], "structure_relaxed_by_PET_MAD": {"cell_angstrom": [[5.602, 0.0, 0.0], [0.0, 13.88, 0.0], [0.0, 0.0, 27.495]], "elements": ["Si", "Si", "Si", "Si", "Pt", "Pt", "Pt", "Pt", "Pt", "Pt", "Pt", "Pt", "Si", "Si", "Si", "Si", "Si", "Si", "Si", "Si", "Pt", "Pt", "Pt", "Pt", "Pt", "Pt", "Pt", "Pt", "Si", "Si", "Si", "Si", "Si", "Si", "Si", "Si", "Pt", "Pt", "Pt", "Pt", "Pt", "Pt", "Pt", "Pt", "Si", "Si", "Si", "Si", "Ir", "Ir", "Ir", "Ir", "Ir", "Ir", "Ir", "Ir", "Ir", "Ir", "Ir", "Ir", "Ir", "Ir", "Ir", "Ir", "Ir", "Ir", "Ir", "Ir", "Ir", "Ir", "Ir", "Ir", "Ir", "Ir", "Ir", "Ir", "Ir", "Ir", "Ir", "Ir", "Ir", "Ir", "Ir", "Ir", "Ir", "Ir", "Ir", "Ir", "Ir", "Ir", "Ir", "Ir", "Ir", "Ir", "Ir", "Ir"], "positions_angstrom": [[1.821, 2.981, 5.501], [1.821, 9.921, 5.501], [0.982, 6.449, 5.5], [0.982, 13.389, 5.5], [2.788, 5.042, 6.463], [2.788, 11.982, 6.463], [0.016, 1.569, 6.464], [0.016, 8.509, 6.464], [0.04, 4.416, 6.581], [0.04, 11.356, 6.581], [2.764, 0.948, 6.579], [2.764, 7.888, 6.579], [3.812, 2.991, 7.358], [3.812, 9.931, 7.358], [4.593, 6.46, 7.358], [4.593, 13.4, 7.358], [1.74, 4.65, 8.529], [1.74, 11.59, 8.529], [1.061, 1.18, 8.53], [1.061, 8.12, 8.53], [2.769, 6.689, 9.333], [2.769, 13.629, 9.333], [0.032, 3.218, 9.333], [0.032, 10.158, 9.333], [5.563, 6.111, 9.622], [5.552, 13.055, 9.593], [2.845, 2.658, 9.616], [2.834, 9.601, 9.665], [3.834, 4.696, 10.541], [3.811, 11.654, 10.568], [4.595, 1.237, 10.457], [4.564, 8.165, 10.48], [1.866, 6.42, 11.653], [1.845, 13.372, 11.619], [1.042, 2.998, 11.577], [1.069, 9.929, 11.639], [2.85, 1.568, 12.319], [2.841, 8.516, 12.538], [5.602, 5.048, 12.402], [5.582, 12.003, 12.349], [5.648, 0.945, 12.551], [5.639, 7.857, 12.564], [2.837, 4.374, 12.695], [2.775, 11.407, 12.77], [3.79, 6.399, 13.596], [3.804, 13.621, 13.541], [4.944, 3.017, 13.571], [4.654, 9.95, 13.343], [3.636, 12.39, 15.445], [6.463, 12.425, 15.358], [5.106, 14.758, 15.348], [3.558, 17.062, 15.387], [7.862, 14.742, 15.24], [6.514, 17.054, 15.408], [5.183, 19.363, 15.319], [3.662, 21.766, 15.383], [7.866, 19.384, 15.378], [6.481, 21.707, 15.395], [5.117, 10.139, 15.532], [7.865, 10.13, 15.396], [3.683, 10.869, 17.662], [6.518, 10.906, 17.637], [5.083, 13.202, 17.589], [3.68, 15.517, 17.58], [7.874, 13.218, 17.587], [6.489, 15.526, 17.62], [5.071, 17.829, 17.597], [3.689, 20.147, 17.593], [7.888, 17.852, 17.669], [6.49, 20.15, 17.604], [5.088, 22.444, 17.63], [7.867, 22.456, 17.621], [3.682, 9.328, 19.782], [6.483, 9.328, 19.782], [5.083, 11.641, 19.782], [3.682, 13.954, 19.782], [7.884, 11.641, 19.782], [6.483, 13.954, 19.782], [5.083, 16.268, 19.782], [3.682, 18.581, 19.782], [7.884, 16.268, 19.782], [6.483, 18.581, 19.782], [5.083, 20.894, 19.782], [7.884, 20.894, 19.782], [3.682, 12.412, 21.995], [6.483, 12.412, 21.995], [5.082, 14.726, 21.995], [3.682, 17.039, 21.995], [7.884, 14.726, 21.995], [6.483, 17.039, 21.995], [5.082, 19.352, 21.995], [3.682, 21.666, 21.995], [7.884, 19.352, 21.995], [6.483, 21.666, 21.995], [5.082, 10.099, 21.995], [7.884, 10.099, 21.995]]}, "structure_relaxed_by_DFT": {"cell_angstrom": [[5.602, 0.0, 0.0], [0.0, 13.88, 0.0], [0.0, 0.0, 27.495]], "elements": ["Si", "Si", "Si", "Si", "Pt", "Pt", "Pt", "Pt", "Pt", "Pt", "Pt", "Pt", "Si", "Si", "Si", "Si", "Si", "Si", "Si", "Si", "Pt", "Pt", "Pt", "Pt", "Pt", "Pt", "Pt", "Pt", "Si", "Si", "Si", "Si", "Si", "Si", "Si", "Si", "Pt", "Pt", "Pt", "Pt", "Pt", "Pt", "Pt", "Pt", "Si", "Si", "Si", "Si", "Ir", "Ir", "Ir", "Ir", "Ir", "Ir", "Ir", "Ir", "Ir", "Ir", "Ir", "Ir", "Ir", "Ir", "Ir", "Ir", "Ir", "Ir", "Ir", "Ir", "Ir", "Ir", "Ir", "Ir", "Ir", "Ir", "Ir", "Ir", "Ir", "Ir", "Ir", "Ir", "Ir", "Ir", "Ir", "Ir", "Ir", "Ir", "Ir", "Ir", "Ir", "Ir", "Ir", "Ir", "Ir", "Ir", "Ir", "Ir"], "positions_angstrom": [[1.821, 2.981, 5.501], [1.821, 9.921, 5.501], [0.982, 6.449, 5.5], [0.982, 13.389, 5.5], [2.788, 5.042, 6.463], [2.788, 11.982, 6.463], [0.016, 1.569, 6.464], [0.016, 8.509, 6.464], [0.04, 4.416, 6.581], [0.04, 11.356, 6.581], [2.764, 0.948, 6.579], [2.764, 7.888, 6.579], [3.812, 2.991, 7.358], [3.812, 9.931, 7.358], [4.593, 6.46, 7.358], [4.593, 13.4, 7.358], [1.74, 4.65, 8.529], [1.74, 11.59, 8.529], [1.061, 1.18, 8.53], [1.061, 8.12, 8.53], [2.769, 6.689, 9.333], [2.769, 13.629, 9.333], [0.032, 3.218, 9.333], [0.032, 10.158, 9.333], [5.561, 6.112, 9.59], [5.549, 13.056, 9.584], [2.847, 2.662, 9.614], [2.839, 9.602, 9.653], [3.846, 4.7, 10.514], [3.818, 11.656, 10.549], [4.579, 1.234, 10.447], [4.555, 8.157, 10.458], [1.861, 6.458, 11.636], [1.846, 13.416, 11.604], [1.028, 3.021, 11.558], [1.046, 9.958, 11.63], [2.845, 1.597, 12.35], [2.809, 8.536, 12.554], [5.593, 5.099, 12.369], [5.582, 12.051, 12.362], [5.655, 0.984, 12.519], [5.624, 7.894, 12.532], [2.81, 4.387, 12.631], [2.758, 11.432, 12.729], [3.78, 6.393, 13.524], [3.815, 13.64, 13.495], [4.969, 3.075, 13.517], [4.627, 9.984, 13.292], [3.652, 12.352, 15.369], [6.474, 12.386, 15.299], [5.112, 14.718, 15.309], [3.562, 17.022, 15.314], [7.873, 14.71, 15.239], [6.513, 17.022, 15.346], [5.16, 19.332, 15.258], [3.682, 21.726, 15.326], [7.865, 19.349, 15.318], [6.489, 21.669, 15.338], [5.131, 10.099, 15.462], [7.877, 10.089, 15.334], [3.684, 10.833, 17.581], [6.533, 10.871, 17.551], [5.091, 13.161, 17.513], [3.691, 15.476, 17.51], [7.882, 13.178, 17.507], [6.496, 15.487, 17.55], [5.078, 17.786, 17.525], [3.7, 20.107, 17.519], [7.894, 17.814, 17.58], [6.497, 20.108, 17.524], [5.1, 22.4, 17.557], [7.879, 22.414, 17.533], [3.692, 9.286, 19.706], [6.494, 9.286, 19.706], [5.093, 11.599, 19.706], [3.692, 13.913, 19.706], [7.894, 11.599, 19.706], [6.494, 13.913, 19.706], [5.093, 16.226, 19.706], [3.692, 18.539, 19.706], [7.894, 16.226, 19.706], [6.494, 18.539, 19.706], [5.093, 20.852, 19.706], [7.894, 20.852, 19.706], [3.692, 12.37, 21.919], [6.494, 12.37, 21.919], [5.093, 14.684, 21.919], [3.692, 16.997, 21.919], [7.894, 14.684, 21.919], [6.494, 16.997, 21.919], [5.093, 19.31, 21.919], [3.692, 21.624, 21.919], [7.894, 19.31, 21.919], [6.494, 21.624, 21.919], [5.093, 10.057, 21.919], [7.894, 10.057, 21.919]]}, "notes_on_the_results": {"warnings": ["The ceramic itself would cleave for less than the work of adhesion, at 3.01 J/m².", "By PET-MAD's energies of known phases, these two would react, by 0.19 eV an atom. This is their contact before any new phase has grown."]}, "run_times": ["search of a film's placings with PET-MAD (96 atoms): 83 s on 16 vCPUs (AMD EPYC).", "r²SCAN+rVV10 relaxation of a slab, 5 runs (48 to 96 atoms): 36 to 426 s each on 16 vCPUs (Intel Xeon)."]}